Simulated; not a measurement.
{"formula": "ZrCu2Zn3", "space_group": "P6_3/mmc", "property": "optical response and colour of a metal", "method": {"name": "r²SCAN", "program": "dft", "known_error": "In our tests on 21 metals, its reflectance near 633 nm missed the measured one by 4 percentage points in the median, but by 19 to 28 in copper, TiN and AuAl₂, and in an earlier test by 38 in VN."}, "notes": ["The spectrum is that of independent particles, without local fields or spin–orbit coupling. The free electrons' damping isn't calculated, but taken as 0.1 eV. The transitions between bands are smeared by 0.1 eV, and their lifetimes, which would smooth peaks and dips, are left out.", "A reflectance is a flat surface's at normal incidence, and the colour is that of its mirror reflection in daylight. They and ε are means over polarisations. The film is free-standing and has that mean ε, and the sunlight is AM1.5G. The sphere is far smaller than the wavelength, and a value for a range is a mean over photon energy. The dip is the lowest clear local minimum from 390 to 750 nm, and its place is only rough.", "r²SCAN puts the filled d bands of Cu too high, so any transitions from them begin too low, in a true metal by some tenths of an eV.", "The lowest plasmon is taken as the first energy at which ε₁ rises through zero with an ε₂ under 2, or under 5 if that zero is sharp. The strongest peak of energy loss can lie far higher. Over 8 eV ε₁ often grazes zero, so the plasmon can be many eV wide, and another zero could have counted. Its energy hasn't been tested against measurement."], "caution": "The crystal's structure or ground state is in some doubt; see the notes after the results.", "structure": {"cell": {"a": 4.171, "c": 11.657}, "sites": [["Zr", "2b", 0, 0, 0.25], ["Cu", "4f", "1/3", "2/3", 0.1361], ["Zn", "2a", 0, 0, 0], ["Zn", "4f", "1/3", "2/3", 0.5901]], "relaxed_in": "r²SCAN", "starting_structure": "a calculated one from the Alexandria database"}, "values": {"unscreened_plasma_energy_of_free_electrons_eV": 4.4, "least_unscreened_plasma_energy_over_polarisations_eV": 3.55, "polarisation_of_plasmon_and_onset": "across c", "lowest_plasmon_eV": 13.9, "interband_onset_eV": null, "reflectance_percent": {"450 nm": 43, "550 nm": 54, "633 nm": 61, "650 nm": 61}, "permittivity_at_633_nm": {"ε1": -8.1, "ε2": 19}, "dip_in_reflectance": {"wavelength_nm": 470, "reflectance_percent": 42}, "interband_ε2": {"0.5 eV": 37, "0.75 eV": 44, "1 eV": 44, "1.25 eV": 47, "1.5 eV": 32, "2 eV": 18, "3 eV": 16, "5 eV": 11}, "plasmonic_quality_−ε1/ε2_at_633_nm": 0.42, "colour_CIELAB": {"L*": 79, "a*": 3, "b*": 11, "C*": 11}, "sunlight_absorbed_by_an_opaque_piece_percent": 39, "daylight_through_a_10_nm_film_percent": 30, "width_of_hyperbolic_range_eV": 0.0, "absorption_of_a_small_sphere_in_water_um2_per_um3": {"400 to 700 nm": 16, "700 to 1350 nm": 4.5}, "mean_interband_ε2_from_800_to_2500_nm": 43}, "ground_state": {"method": "r²SCAN", "program": "dft", "energy_above_hull_meV_per_atom": 45, "magnetic_order": "none"}, "notes_on_the_results": {"notes": ["The free electrons' plasma energy is 4.40 eV (4.8 across c and 3.6 along c). The plasmon is given for light polarised across c, where the crystal conducts best. That polarisation's ε₁ first rises through zero at 2.41 eV, but with an ε₂ of 9.1 that is too damped to count as a plasmon. The lowest zero that is sharp, or has little loss, is the plasmon at 13.90 eV.", "Up to 8 eV, the mean ε₂ of the transitions between bands has local peaks of 49 at 1.2 eV, 16 at 3.6 eV and 12 at 5.0 eV. For light polarised across c, the ε₂ of the transitions between bands is already over 1 at 0.3 eV, the lowest energy that is looked at, so no onset is given. A clear window, in which it stays under 1 just above the plasmon, is looked for only where the plasmon lies under 5 eV.", "At 633 nm, by axis, ε is −4.4 + 15i across c and −15 + 27i along c. Depending on the polarisation, it reflects 56% across c and 70% along c, a contrast of 14 points.", "Between 0.5 and 5 eV, a small sphere of it in water absorbs with its most prominent peak at 2.43 eV, where its cross-section for each volume is 21 μm² per μm³ and ε is 0.47 + 8.7i for the polarisation that absorbs most. By 5 eV that cross-section has risen further, to 50. The sphere's plasmon needs ε₁ near −3.5 and a small ε₂.", "From 2.41 eV to 3.68 eV, ε₁ is negative for one polarisation and positive for another, and that is the widest of several such stretches. But to count as hyperbolic it has to be larger in size than ε₂ in both, and no such range is 0.05 eV wide. Within that stretch it comes nearest at 2.61 eV, where ε is 5.0 + 8.0i across c and −7.4 + 12i along c.", "The remaining notes are on the crystal's structure and ground state.", "Another structure of this formula, one from Alexandria in space group P6/mmm, lies 43 meV per atom below the crystal."]}, "run_times": {"this_property": ["r²SCAN single point with independent-particle optics (12 atoms, 484 k-points, 152 bands, k·p interpolation between the k-points): 4.9 min on 4 vCPUs (Intel Xeon)."]}}